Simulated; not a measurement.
{"formula": "HfTi2Fe9", "space_group": "R-3m", "property": "plasma frequency and Fermi velocity", "method": {"name": "r²SCAN", "program": "The DFT code and BoltzTraP2 26.3.1", "known_error": "In our tests on 28 metals, its plasma frequencies missed the measured ones by 13% in the median and were mostly too high, most of all in the magnets Fe and FeSn, at 1.7 and 2.6 times the measured."}, "notes": ["BoltzTraP2 interpolated the bands from 396 irreducible k-points. The sums over the Fermi surface are at 300 K, without spin–orbit coupling. The plasma frequency is Drude's, unscreened. All electrons are taken to have one mean free path λ, which isn't calculated. Correlations that make electrons heavier are left out.", "These are the figures of the magnetic order that is given, and can change much with that order.", "The remaining notes are on the crystal's structure and ground state.", "r²SCAN puts the magnetic metals Cr, Fe and Co too low in energy beside many of their compounds, so one that has been made can seem unstable, most of all where that element is among its competing phases.", "r²SCAN can give a metal moments that are too large, or that the real one lacks, and can choose the wrong order."], "values": {"plasma_frequency_eV": 3.18, "rms_fermi_velocity_1e5_m_per_s": 3.73, "resistivity_times_mean_free_path_1e-16_ohm_m2": 19.1, "lowest_plasma_frequency_eV": 2.77, "highest_plasma_frequency_eV": 3.36, "resistivity_times_mean_free_path_along_best_axis_1e-16_ohm_m2": 17.1, "resistivity_times_mean_free_path_along_worst_axis_1e-16_ohm_m2": 25.2, "spin_polarisation_of_current_percent": 16}, "structure": {"cell": {"a": 4.859, "c": 23.567}, "sites": [["Hf", "3a", 0, 0, 0], ["Ti", "6c", 0, 0, 0.1436], ["Fe", "3b", 0, 0, 0.5], ["Fe", "6c", 0, 0, 0.3331], ["Fe", "18h", 0.1653, 0.8347, 0.2484]], "relaxed_in": "r²SCAN", "starting_structure": "a calculated one from the Alexandria database"}, "ground_state": {"method": "r²SCAN", "program": "dft", "energy_above_hull_meV_per_atom": 35, "magnetic_order": "ferrimagnetic"}, "notes_on_the_results": {"notes": ["The plasma frequency is 3.36 eV in the ab plane and 2.77 along c, with a root mean square of 3.18.", "The resistivity times λ is 17.1 × 10⁻¹⁶ Ω m² in the ab plane and 25.2 along c, with a harmonic mean of 19.1.", "The mean plasma frequency is 2.42 eV for the majority spin and 2.06 eV for the minority spin, which add in squares. In these sums the two spins have 0.17 and 0.20 states per eV and atom, with root-mean-square velocities of 4.21 and 3.27 × 10⁵ m/s. With one relaxation time, the current's spin polarisation is 16%, in favour of the majority spin."]}, "run_times": {"this_property": ["r²SCAN single point with band energies, 6 runs (12 atoms, 500 k-points, spin-polarised): from 9 s (bands at 58 k-points) to 46 s (bands at 144 k-points) on 16 vCPUs, summing to 2.5 min.", "BoltzTraP2, band interpolation and Boltzmann transport, 3 runs (12 atoms): from 6 s (13 bands, 58 irreducible k-points) to 8 s (14 bands, 396 irreducible k-points) on 4 vCPUs (AMD EPYC), summing to 21 s.", "Together these used 41 vCPU-minutes."]}}